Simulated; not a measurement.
{"material": "amorphous Ta₃₁Ge₃₀Si₂₄Nb₁₅ oxide", "nominal_atomic_percent": {"Ge": 9.29, "Nb": 4.64, "O": 69.04, "Si": 7.43, "Ta": 9.6}, "how_its_cells_were_made": "The learned potential PET-MAD-S 1.6 cooled 6 melts of about 98 atoms (starting temperature 4100 to 4500 K) at 91 to 99 K/ps, with its pressure corrected to DFT's, to 45% of their starting temperature, and then to 300 K in a few ps. VASP, in r²SCAN+rVV10 without spin, then relaxed each glass's atoms and volume at 0 K. Springs kept the hot anions from pairing. So fast a quench leaves more disorder than a real glass has, and the composition may really crystallise or unmix.", "cell": "Number 3 of 6. One cell's values scatter about the glass's.", "atoms_in_the_cell": {"Ge": 9, "Nb": 5, "O": 67, "Si": 7, "Ta": 9}, "structure": {"method": "A learned potential's quench, last relaxed in r²SCAN+rVV10 by our DFT code.", "cubic_cell_side_angstrom": 11.38, "positions_angstrom": {"Ge": [[2.41, 5.57, 7.75], [2.71, 0.23, 7.84], [8.07, 10.55, 3.14], [7.37, 11.29, 8.03], [11.26, 0.83, 11.37], [4.14, 7.74, 6.34], [10.24, 9.52, 1.23], [10.59, 5.11, 6.59], [11.15, 1.56, 5.39]], "Nb": [[4.69, 10.63, 2.14], [9.46, 7.33, 8.85], [4.34, 10.13, 10.1], [4.24, 2.96, 2.8], [10.82, 10.63, 8.07]], "O": [[3.0, 4.42, 6.46], [3.89, 1.09, 1.61], [5.55, 8.81, 9.48], [4.02, 4.74, 3.46], [4.18, 10.78, 8.27], [7.1, 2.47, 0.36], [0.53, 4.77, 0.24], [1.65, 9.54, 4.76], [2.57, 1.95, 7.86], [5.26, 10.73, 0.23], [11.08, 0.92, 9.64], [1.31, 1.62, 0.56], [9.11, 9.64, 4.18], [6.57, 0.6, 9.43], [3.71, 9.16, 1.7], [9.75, 2.37, 4.84], [10.97, 6.14, 2.55], [1.56, 5.65, 9.35], [10.97, 1.17, 7.14], [3.78, 10.89, 3.78], [10.02, 1.78, 0.8], [3.85, 6.22, 11.29], [11.2, 10.49, 0.13], [6.71, 2.89, 7.92], [6.37, 10.13, 2.83], [2.89, 7.24, 7.42], [8.79, 10.47, 1.54], [4.7, 2.43, 10.14], [6.83, 0.65, 6.56], [6.17, 4.46, 10.22], [10.65, 9.88, 6.46], [11.31, 9.38, 2.58], [8.67, 2.71, 9.78], [5.71, 7.56, 7.09], [4.82, 2.32, 6.17], [4.02, 9.42, 5.93], [9.23, 4.87, 0.7], [8.44, 3.2, 2.81], [7.59, 7.31, 8.98], [10.46, 5.13, 4.87], [9.67, 6.51, 7.22], [11.3, 0.14, 4.43], [3.1, 2.25, 4.12], [11.15, 7.65, 4.73], [1.31, 10.61, 8.25], [11.37, 3.45, 9.42], [3.94, 5.06, 8.72], [1.62, 5.76, 4.24], [7.94, 0.79, 3.71], [9.84, 3.69, 7.29], [1.01, 2.73, 5.58], [4.05, 6.88, 4.84], [0.8, 5.57, 6.96], [3.94, 3.53, 0.9], [7.29, 2.9, 5.3], [2.68, 0.27, 6.03], [2.98, 6.87, 2.42], [10.17, 9.08, 9.03], [2.45, 3.47, 10.34], [7.36, 9.58, 7.75], [9.8, 7.95, 0.63], [5.86, 2.46, 3.1], [9.05, 0.34, 8.31], [1.03, 7.34, 0.47], [10.22, 6.25, 10.05], [3.06, 8.91, 10.61], [3.05, 0.32, 10.32]], "Si": [[6.49, 8.3, 8.28], [6.38, 2.23, 6.45], [3.15, 6.05, 3.8], [8.29, 2.29, 4.18], [0.06, 6.19, 4.12], [1.09, 4.36, 10.17], [3.0, 10.34, 5.08]], "Ta": [[11.1, 9.56, 4.46], [4.33, 4.56, 10.43], [2.83, 7.6, 0.7], [8.72, 3.1, 0.99], [2.91, 2.63, 6.02], [10.09, 2.35, 8.6], [10.71, 6.22, 0.71], [6.61, 2.54, 9.8], [3.12, 1.84, 11.37]]}}, "density": {"method": "The volume that VASP's r²SCAN+rVV10 gave after the learned potential's quench.", "known_error": "It was 4% from the measured density (root mean square) in 45 oxide glasses and dense films.", "g_per_cm3": 4.52}, "thermal_conductivity": {"method": "Calculated by the harmonic theory of Allen and Feldman, in r²SCAN+rVV10 without spin, by our plane-wave PAW DFT code. That relaxed the cell's atoms again at its volume, to 0.003 eV/Å, and found its force constants by perturbation theory, at 500 eV and Γ. They were interpolated to 4×4×4 wavevectors, with the long-ranged forces of the Born charges. A mode's diffusivity sums its couplings to the others by the heat flux, and we gave that sum's delta function a Gaussian's standard deviation of 1.2 meV, which is four spacings of the lower half of the modes. The modes have Bose–Einstein statistics, and the structure is frozen at every temperature. Anharmonicity, the long free paths of sound waves, any electrons' heat and a film's interfaces are left out.", "known_error": "It usually reads low, and it failed its check on films. For about 55 bulk oxide glasses at room temperature, it gave a median 0.8 of the measured value, and 0.65 to 1.1 for eight in ten. About a quarter of those were measured as diffusivities, which we multiplied by our own heat capacities. For 19 oxide and nitride films the median was 0.8 too, but that range was 0.5 to 1.6, and it predicted the changes between one laboratory's films no better than assuming none. In–Zn and In–Ga–Zn oxides read 0.45 to 0.75, and no oxide of Hf or Zr could be checked. Other temperatures are nearly unchecked, and the cold values can be much lower still, as Si₃N₄'s was at 100 K.", "at_300_k_w_per_m_k": 0.63, "along_x_y_and_z_at_300_k_w_per_m_k": [0.67, 0.592, 0.628], "by_temperature_w_per_m_k": {"100 K": 0.364, "150 K": 0.47, "200 K": 0.54, "250 K": 0.591, "300 K": 0.63, "400 K": 0.684, "500 K": 0.718, "600 K": 0.74}}, "dielectric_response": {"method": "Perturbation theory in r²SCAN+rVV10 by our DFT code, on a shifted 2×2×2 mesh, with the ions' part from the harmonic modes at Γ. One soft mode can dominate that part in a cell.", "known_error": "These weren't themselves checked against measurements. In 356 oxide cells both constants were a median 2% above those of a method in VASP, whose static constant erred by about 25% against measured oxides. That one was 1.6 to 1.8 times too high for five of nine films with much La or Zr, and only 0.4 to 0.6 of the four highest measured constants, those of Nb₂O₅, SrTa₂O₆, LaLuO₃ and a bismuth borate.", "electronic_dielectric_constant": 3.19, "static_dielectric_constant": 9.33, "mean_born_charges_e": {"Ge": 3.7, "Nb": 5.19, "O": -2.07, "Si": 3.9, "Ta": 5.82}}, "run_times": ["r²SCAN+rVV10 relaxation, perturbation theory with a field and Allen–Feldman sums in our DFT code (97 atoms): 515 s on 16 vCPUs (AMD EPYC)."]}